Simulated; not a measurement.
{"formula": "Cs2LiZrBr6", "space_group": "R-3m", "property": "altermagnetism and spin splitting", "method": {"name": "r²SCAN+rVV10", "program": "dft", "known_error": "Its classing of a given order agreed with a second analysis for all 137 antiferromagnets in our tests, so it is as sure as the calculated order and structure."}, "notes": ["These values belong to the calculated collinear order, which may well not be the real one, and another order would have others.", "The remaining notes are on the crystal's structure and ground state.", "Without a U, the gap in r²SCAN+rVV10 of a compound with moments on an open d shell can be several times too narrow.", "r²SCAN+rVV10 can choose the wrong magnetic order, or give one to a crystal that really has none."], "caution": "The crystal's structure or ground state is in some doubt; see the notes after the results.", "structure": {"cell": {"a": 7.668, "c": 37.643}, "sites": [["Cs", "6c", 0, 0, 0.1248], ["Cs", "6c", 0, 0, 0.2915], ["Li", "6c", 0, 0, 0.4155], ["Zr", "3a", 0, 0, 0], ["Zr", "3b", 0, 0, 0.5], ["Br", "18h", 0.1659, 0.8341, 0.4587], ["Br", "18h", 0.1661, 0.8339, 0.0412]], "relaxed_in": "r²SCAN+rVV10", "starting_structure": "a calculated one from the Alexandria database"}, "values": {"is_altermagnet": false, "largest_spin_moment_within_a_sphere_μB": 0.6}, "ground_state": {"method": "r²SCAN+rVV10", "program": "dft", "energy_above_hull_meV_per_atom": 22, "magnetic_order": "antiferromagnetic"}, "notes_on_the_results": {"notes": ["In the calculated order, spins are opposed in 2/3 of the Zr1–Zr1 pairs at 7.67 Å and in 2/3 of the Zr2–Zr2 pairs at 7.67 Å. An element's sites are numbered as they come in the structure. The real crystal's pattern can be another.", "It isn't an altermagnet, since a translation takes one spin's atoms to the other's, which makes the two spins' bands the same at every k-point. None of the orders that were searched is one.", "The remaining notes are on the crystal's structure and ground state.", "In its magnetic order, a distortion strains the crystal by up to 0.4% and shifts atoms by up to 0.04 Å, which is averaged out in the structure that is given."]}}